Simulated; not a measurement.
{"material": "WSi₂ on 4H-SiC(000-1)", "family": "contacts to silicon carbide", "design": {"semiconductor": "4H-SiC", "face": "(000-1)", "contact": "WSi2"}, "name": "WSi₂ on 4H-SiC(000-1)", "semiconductor": "4H-SiC", "semiconductor_face": "(000-1)", "contact": "WSi2", "contact_structure": "MoSi₂ type", "contact_space_group": "I4/mmm", "spin": "none, so any magnetic order is left out", "terminating_element": null, "segregated_element": null, "method": "Periodic cells of alternating semiconductor and contact, each with two interfaces and its own orientation of the contact, which takes the strain. The learned potential PET-MAD chose each cell's endings and arrangement. Our DFT code then relaxed all but the semiconductor's middle in r²SCAN (PAW, 480 eV). A barrier joins r²SCAN's Fermi level to the bulk's HSE06 band edges through the electrostatic potential in that middle, with spin–orbit coupling in the valence edge. It is the named face's, and the interface energy is the mean of that face's and the opposite one's. The interface energy is against the bulk semiconductor and the strained contact, whose strain energy is the learned potential's, at the chemical potentials given, which are in the middle of any range that is left free, and against the pure element for any added atoms. That with no reservoir has each cell at the potentials that favour it least, of those that the two crystals allow. A relaxation has settled once its forces are under 0.12 eV/Å and the next step promises under 0.03 eV, or once they are under 0.35 eV/Å and two steps have gained under 0.03 eV.", "check_against_measurements": {"summary": "This method failed its comparison with measurements on such contacts. Against 8 published barriers of cleanly laid or reacted contacts on bare 6H-SiC, it was 0.39 eV off (root mean square), and 0.18 eV too high on average. Seven more, on oxygen-covered 3C-SiC, were 0.71 eV too low. Over all 15, the difference between two contacts was 0.51 eV off, which is worse than the 0.41 eV of predicting none, and had the right sign in only 12 of 23 pairs that differ by 0.2 eV or more. Most compounds, and interface energies, are unchecked. The calculated gaps are 0.11 to 0.14 eV under the measured ones in Hara's thesis (Kyoto University). So these values are this method's, and aren't known to be a real contact's.", "properties": {}}, "notes": ["on this polar face the barrier is rough, as the potential's slope in the semiconductor's middle is followed in a straight line to the face", "every interface is clean and at 0 K; the search lets the outer 3 to 4 Å of each crystal mix, which for a reactive metal can take up most or all of the contact, as that may be only 11 Å thick", "the search is short and can miss the lowest arrangement, and the barriers have no image lowering or band bending", "the k-mesh is shifted to leave out the zone's centre, so states at a band's very edge aren't sampled; a negative barrier means that the Fermi level lies in the band, and its size is rough", "VASP supplied the band edges' small steps from the k-mesh to the true extrema, and the spin–orbit shift", "the search could add or remove outer atoms, so the element that meets the contact needn't be the one that usually ends this face"], "electron_barrier_eV": 1.64, "hole_barrier_eV": 1.49, "hse06_band_gap_eV": 3.14, "interface_energy_J_per_m2": 2.39, "interface_energy_with_no_reservoir_J_per_m2": 2.47, "values_are": "means over the cells", "cells_without_a_result": 0, "barrier_standard_error_eV": 0.19, "barrier_standard_error_is": "from the 0.27 eV by which such a contact's cells usually scatter", "chemical_potentials_against_the_elements_eV": {"Si": -0.23, "C": -0.48, "W": -0.47}, "cells": [{"contact_face": "(110)", "contact_strains_percent": [2.4, 1.6], "area_angstrom2": 73.7, "formula": "C81Si128W22", "electron_barrier_eV": 1.75, "hole_barrier_eV": 1.38, "interface_energy_J_per_m2": 2.51, "rough_electron_barrier_at_the_opposite_face_eV": 2.1, "k_mesh": [4, 4, 1], "largest_force_eV_per_angstrom": 0.057, "relaxation_settled": true, "thickest_mixed_layer_angstrom": 0.0, "contact_atoms": 69, "contact_atoms_over_3.6_angstrom_from_the_semiconductors": 48, "structure_from_the_learned_potential": {"lattice_angstrom": [[9.227, 0.0, 0.0], [4.614, 7.991, 0.0], [-1.557, -3.695, 36.35]], "species": ["Si", "Si", "Si", "Si", "W", "W", "Si", "Si", "Si", "Si", "W", "W", "W", "W", "Si", "Si", "Si", "Si", "Si", "Si", "W", "W", "Si", "Si", "Si", "Si", "Si", "Si", "Si", "Si", "Si", "Si", "Si", "C", "C", "C", "C", "C", "C", "C", "C", "C", "Si", "Si", "Si", "Si", "Si", "Si", "Si", "Si", "Si", "C", "C", "C", "C", "C", "C", "C", "C", "C", "Si", "Si", "Si", "Si", "Si", "Si", "Si", "Si", "Si", "C", "C", "C", "C", "C", "C", "C", "C", "C", "Si", "Si", "Si", "Si", "Si", "Si", "Si", "Si", "Si", "C", "C", "C", "C", "C", "C", "C", "C", "C", "Si", "Si", "Si", "Si", "Si", "Si", "Si", "Si", "Si", "C", "C", "C", "C", "C", "C", "C", "C", "C", "Si", "Si", "Si", "Si", "Si", "Si", "Si", "Si", "Si", "C", "C", "C", "C", "C", "C", "C", "C", "C", "Si", "Si", "Si", "Si", "Si", "Si", "Si", "Si", "Si", "C", "C", "C", "C", "C", "C", "C", "C", "C", "Si", "Si", "Si", "Si", "Si", "Si", "Si", "Si", "Si", "C", "C", "C", "C", "C", "C", "C", "C", "C", "Si", "Si", "Si", "Si", "Si", "Si", "Si", "Si", "Si", "C", "C", "C", "C", "C", "C", "C", "C", "C", "Si", "Si", "Si", "Si", "Si", "Si", "Si", "W", "W", "W", "W", "Si", "W", "Si", "Si", "Si", "W", "Si", "Si", "Si", "Si", "Si", "Si", "Si", "Si", "W", "W", "W", "W", "Si", "Si", "Si", "Si", "Si", "Si", "Si", "Si", "W", "W", "W", "W", "Si", "Si", "Si", "Si"], "cartesian_positions_angstrom": [[4.263, 0.689, -15.146], [6.558, 7.343, -15.15], [6.554, 4.666, -15.083], [8.848, 0.683, -15.084], [8.876, 6.011, -15.157], [1.944, 2.029, -15.152], [4.267, 3.369, -15.075], [11.196, 7.346, -15.08], [8.887, 3.361, -15.062], [11.16, 4.672, -15.058], [4.239, 6.007, -15.103], [6.581, 2.033, -15.078], [3.098, 0.018, -13.035], [10.029, 4.021, -12.891], [7.732, 5.37, -12.904], [0.82, 1.352, -12.902], [3.084, 2.654, -12.881], [9.988, 6.68, -12.884], [5.435, 6.692, -12.895], [5.4, 1.347, -12.872], [7.721, 0.008, -12.859], [5.401, 4.029, -12.858], [3.098, 5.348, -12.728], [7.713, 2.681, -12.67], [7.686, 7.992, -10.523], [10.74, 2.713, -10.456], [9.256, 5.282, -10.455], [6.244, 0.016, -10.436], [4.672, 2.735, -10.436], [6.099, 5.259, -10.427], [13.753, 7.983, -10.429], [3.088, 5.334, -10.363], [7.681, 2.66, -10.27], [4.642, 0.905, -9.868], [7.68, 6.187, -9.859], [1.506, 0.896, -9.859], [10.766, 6.224, -9.788], [3.083, 3.549, -9.787], [9.224, 3.551, -9.712], [4.612, 6.216, -9.75], [7.692, 0.903, -9.658], [6.165, 3.548, -9.66], [7.688, 6.208, -7.932], [1.528, 0.894, -7.931], [4.625, 0.897, -7.935], [10.765, 6.221, -7.887], [3.079, 3.551, -7.887], [4.614, 6.219, -7.868], [9.229, 3.555, -7.836], [6.153, 3.554, -7.808], [7.69, 0.892, -7.806], [3.076, 1.768, -7.29], [9.22, 7.111, -7.29], [6.16, 7.111, -7.281], [10.772, 4.446, -7.251], [9.239, 1.778, -7.231], [7.694, 4.452, -7.232], [12.3, 7.098, -7.234], [4.606, 4.444, -7.235], [6.141, 1.773, -7.223], [6.145, 1.774, -5.341], [7.692, 4.449, -5.344], [9.224, 7.108, -5.376], [9.235, 1.776, -5.344], [10.77, 4.444, -5.355], [12.302, 7.1, -5.346], [3.076, 1.772, -5.375], [4.61, 4.443, -5.347], [6.157, 7.108, -5.371], [7.69, 0.889, -4.717], [9.23, 3.555, -4.718], [10.76, 6.219, -4.723], [1.544, 0.887, -4.723], [3.075, 3.548, -4.723], [4.618, 6.219, -4.721], [4.608, 0.886, -4.723], [6.151, 3.554, -4.717], [7.691, 6.223, -4.724], [7.69, 0.888, -2.832], [9.227, 3.552, -2.832], [10.765, 6.215, -2.832], [1.538, 0.888, -2.832], [3.076, 3.552, -2.832], [4.614, 6.215, -2.832], [4.614, 0.888, -2.832], [6.152, 3.552, -2.832], [7.69, 6.215, -2.832], [0.0, 0.0, -2.209], [1.538, 2.664, -2.209], [3.076, 5.327, -2.209], [3.076, 0.0, -2.209], [4.614, 2.664, -2.209], [6.152, 5.327, -2.209], [6.152, 0.0, -2.209], [7.69, 2.664, -2.209], [9.227, 5.327, -2.209], [0.0, 0.0, -0.315], [1.538, 2.664, -0.315], [3.076, 5.327, -0.315], [3.076, 0.0, -0.315], [4.614, 2.664, -0.315], [6.152, 5.327, -0.315], [6.152, 0.0, -0.315], [7.69, 2.664, -0.315], [9.227, 5.327, -0.315], [7.69, 0.888, 0.315], [9.227, 3.552, 0.315], [10.765, 6.215, 0.315], [1.538, 0.888, 0.315], [3.076, 3.552, 0.315], [4.614, 6.215, 0.315], [4.614, 0.888, 0.315], [6.152, 3.552, 0.315], [7.69, 6.215, 0.315], [7.69, 0.888, 2.203], [9.227, 3.552, 2.203], [10.765, 6.215, 2.203], [1.538, 0.888, 2.203], [3.076, 3.552, 2.203], [4.614, 6.215, 2.203], [4.614, 0.888, 2.203], [6.152, 3.552, 2.203], [7.69, 6.215, 2.203], [6.152, 1.776, 2.826], [7.69, 4.44, 2.826], [9.227, 7.103, 2.826], [9.227, 1.776, 2.826], [10.765, 4.44, 2.826], [12.303, 7.103, 2.826], [3.076, 1.776, 2.826], [4.614, 4.44, 2.826], [6.152, 7.103, 2.826], [6.151, 1.776, 4.722], [7.689, 4.438, 4.727], [9.226, 7.105, 4.717], [9.228, 1.775, 4.721], [10.765, 4.435, 4.724], [12.304, 7.104, 4.718], [3.075, 1.776, 4.722], [4.615, 4.438, 4.728], [6.151, 7.11, 4.72], [7.69, 0.89, 5.352], [9.227, 3.543, 5.363], [10.765, 6.214, 5.34], [1.538, 0.896, 5.36], [3.076, 3.545, 5.363], [4.615, 6.219, 5.346], [4.613, 0.891, 5.353], [6.152, 3.544, 5.366], [7.688, 6.219, 5.343], [10.764, 6.204, 7.219], [7.682, 6.218, 7.227], [4.619, 6.218, 7.233], [4.608, 0.89, 7.243], [7.694, 0.889, 7.242], [3.076, 3.541, 7.258], [9.226, 3.539, 7.257], [6.151, 3.538, 7.265], [1.538, 0.906, 7.256], [3.079, 5.32, 7.83], [6.152, 5.317, 7.832], [10.765, 7.985, 7.84], [9.219, 5.318, 7.825], [3.071, 0.008, 7.857], [9.232, 0.011, 7.86], [4.609, 2.653, 7.921], [7.692, 2.65, 7.919], [10.766, 2.679, 7.929], [10.765, 7.962, 9.716], [3.099, 5.328, 9.712], [9.197, 5.326, 9.704], [6.156, 5.344, 9.73], [3.073, -0.001, 9.764], [0.007, 0.005, 9.77], [4.609, 2.642, 9.849], [7.694, 2.635, 9.845], [10.77, 2.708, 9.865], [10.76, 6.16, 10.281], [4.615, 6.221, 10.294], [7.689, 6.221, 10.31], [6.155, 3.54, 10.403], [4.626, 0.843, 10.417], [7.673, 0.839, 10.429], [3.088, 3.586, 10.483], [1.545, 0.93, 10.403], [9.216, 3.58, 10.468], [6.146, 4.138, 12.177], [10.667, 6.139, 12.178], [4.784, 0.239, 12.239], [7.499, 0.221, 12.247], [3.338, 4.172, 12.307], [8.961, 4.143, 12.29], [1.57, 0.518, 12.262], [4.823, 6.293, 12.426], [7.523, 6.288, 12.471], [10.772, 4.35, 14.381], [8.444, 0.344, 14.555], [8.406, 2.918, 14.349], [3.867, 0.371, 14.551], [3.898, 2.931, 14.367], [1.531, 1.724, 14.305], [6.166, 1.693, 14.515], [6.164, 4.299, 14.604], [10.772, 7.031, 14.588], [6.138, 7.046, 14.586], [3.83, 5.652, 14.59], [8.498, 5.581, 14.615], [9.631, 3.648, 16.687], [11.951, 7.673, 16.769], [4.997, 3.648, 16.741], [7.322, 7.676, 16.77], [7.326, 2.327, 16.782], [9.622, 6.308, 16.76], [2.686, 2.345, 16.723], [5.004, 6.328, 16.769], [11.897, 4.963, 16.744], [9.622, 1.006, 16.729], [7.307, 4.965, 16.777], [4.998, 0.994, 16.758], [8.494, 5.666, 19.015], [6.179, 1.668, 18.993], [3.86, 5.656, 19.0], [1.557, 1.666, 18.997], [6.154, 4.326, 18.986], [3.854, 0.324, 19.0], [10.769, 4.327, 18.998], [8.471, 0.324, 18.998], [10.768, 6.978, 19.027], [8.466, 2.981, 18.992], [6.15, 6.983, 19.006], [3.82, 2.971, 18.988]]}, "structure_relaxed_in_r2scan": {"lattice_angstrom": [[9.227, 0.0, 0.0], [4.614, 7.991, 0.0], [-1.587, -3.704, 36.34]], "species": ["Si", "Si", "Si", "Si", "W", "W", "Si", "Si", "Si", "Si", "W", "W", "W", "W", "Si", "Si", "Si", "Si", "Si", "Si", "W", "W", "Si", "Si", "Si", "Si", "Si", "Si", "Si", "Si", "Si", "Si", "Si", "C", "C", "C", "C", "C", "C", "C", "C", "C", "Si", "Si", "Si", "Si", "Si", "Si", "Si", "Si", "Si", "C", "C", "C", "C", "C", "C", "C", "C", "C", "Si", "Si", "Si", "Si", "Si", "Si", "Si", "Si", "Si", "C", "C", "C", "C", "C", "C", "C", "C", "C", "Si", "Si", "Si", "Si", "Si", "Si", "Si", "Si", "Si", "C", "C", "C", "C", "C", "C", "C", "C", "C", "Si", "Si", "Si", "Si", "Si", "Si", "Si", "Si", "Si", "C", "C", "C", "C", "C", "C", "C", "C", "C", "Si", "Si", "Si", "Si", "Si", "Si", "Si", "Si", "Si", "C", "C", "C", "C", "C", "C", "C", "C", "C", "Si", "Si", "Si", "Si", "Si", "Si", "Si", "Si", "Si", "C", "C", "C", "C", "C", "C", "C", "C", "C", "Si", "Si", "Si", "Si", "Si", "Si", "Si", "Si", "Si", "C", "C", "C", "C", "C", "C", "C", "C", "C", "Si", "Si", "Si", "Si", "Si", "Si", "Si", "Si", "Si", "C", "C", "C", "C", "C", "C", "C", "C", "C", "Si", "Si", "Si", "Si", "Si", "Si", "Si", "W", "W", "W", "W", "Si", "W", "Si", "Si", "Si", "W", "Si", "Si", "Si", "Si", "Si", "Si", "Si", "Si", "W", "W", "W", "W", "Si", "Si", "Si", "Si", "Si", "Si", "Si", "Si", "W", "W", "W", "W", "Si", "Si", "Si", "Si"], "cartesian_positions_angstrom": [[4.266, 0.694, -15.136], [6.548, 7.338, -15.138], [6.551, 4.676, -15.074], [8.848, 0.682, -15.077], [8.872, 6.015, -15.165], [1.945, 2.021, -15.156], [4.263, 3.368, -15.066], [11.189, 7.347, -15.069], [8.879, 3.36, -15.05], [11.16, 4.676, -15.048], [4.242, 6.007, -15.118], [6.575, 2.033, -15.102], [3.096, 0.017, -13.056], [10.022, 4.019, -12.908], [7.718, 5.367, -12.881], [0.808, 1.345, -12.881], [3.081, 2.646, -12.858], [9.979, 6.683, -12.862], [5.418, 6.687, -12.857], [5.424, 1.361, -12.848], [7.712, 0.01, -12.875], [5.398, 4.023, -12.876], [3.088, 5.343, -12.686], [7.708, 2.685, -12.639], [7.692, 7.993, -10.536], [10.747, 2.716, -10.45], [9.264, 5.285, -10.451], [6.248, 0.016, -10.441], [4.676, 2.741, -10.44], [6.092, 5.254, -10.427], [13.749, 7.976, -10.426], [3.079, 5.33, -10.343], [7.686, 2.662, -10.272], [4.643, 0.906, -9.87], [7.681, 6.188, -9.865], [1.51, 0.894, -9.864], [10.766, 6.225, -9.772], [3.084, 3.548, -9.773], [9.229, 3.552, -9.706], [4.608, 6.212, -9.739], [7.693, 0.907, -9.652], [6.17, 3.545, -9.651], [7.686, 6.203, -7.933], [1.525, 0.891, -7.932], [4.626, 0.895, -7.936], [10.763, 6.221, -7.88], [3.079, 3.547, -7.88], [4.614, 6.216, -7.863], [9.231, 3.554, -7.83], [6.154, 3.55, -7.804], [7.689, 0.891, -7.805], [3.075, 1.766, -7.288], [9.218, 7.108, -7.288], [6.159, 7.108, -7.28], [10.774, 4.445, -7.243], [9.24, 1.775, -7.225], [7.696, 4.451, -7.225], [12.301, 7.098, -7.228], [4.608, 4.441, -7.229], [6.141, 1.769, -7.216], [6.144, 1.772, -5.338], [7.693, 4.448, -5.343], [9.222, 7.107, -5.374], [9.236, 1.775, -5.342], [10.77, 4.442, -5.351], [12.302, 7.099, -5.344], [3.076, 1.77, -5.374], [4.61, 4.441, -5.344], [6.158, 7.107, -5.37], [7.691, 0.888, -4.715], [9.231, 3.554, -4.715], [10.759, 6.218, -4.722], [1.543, 0.886, -4.722], [3.075, 3.545, -4.722], [4.619, 6.218, -4.72], [4.608, 0.885, -4.722], [6.152, 3.553, -4.715], [7.69, 6.221, -4.722], [7.69, 0.888, -2.832], [9.227, 3.552, -2.832], [10.765, 6.215, -2.832], [1.538, 0.888, -2.832], [3.076, 3.552, -2.832], [4.614, 6.215, -2.832], [4.614, 0.888, -2.832], [6.152, 3.552, -2.832], [7.69, 6.215, -2.832], [0.0, 0.0, -2.209], [1.538, 2.664, -2.209], [3.076, 5.327, -2.209], [3.076, 0.0, -2.209], [4.614, 2.664, -2.209], [6.152, 5.327, -2.209], [6.152, 0.0, -2.209], [7.69, 2.664, -2.209], [9.227, 5.327, -2.209], [0.0, 0.0, -0.315], [1.538, 2.664, -0.315], [3.076, 5.327, -0.315], [3.076, 0.0, -0.315], [4.614, 2.664, -0.315], [6.152, 5.327, -0.315], [6.152, 0.0, -0.315], [7.69, 2.664, -0.315], [9.227, 5.327, -0.315], [7.69, 0.888, 0.315], [9.227, 3.552, 0.315], [10.765, 6.215, 0.315], [1.538, 0.888, 0.315], [3.076, 3.552, 0.315], [4.614, 6.215, 0.315], [4.614, 0.888, 0.315], [6.152, 3.552, 0.315], [7.69, 6.215, 0.315], [7.69, 0.888, 2.203], [9.227, 3.552, 2.203], [10.765, 6.215, 2.203], [1.538, 0.888, 2.203], [3.076, 3.552, 2.203], [4.614, 6.215, 2.203], [4.614, 0.888, 2.203], [6.152, 3.552, 2.203], [7.69, 6.215, 2.203], [6.152, 1.776, 2.826], [7.69, 4.44, 2.826], [9.227, 7.103, 2.826], [9.227, 1.776, 2.826], [10.765, 4.44, 2.826], [12.303, 7.103, 2.826], [3.076, 1.776, 2.826], [4.614, 4.44, 2.826], [6.152, 7.103, 2.826], [6.157, 1.776, 4.72], [7.692, 4.437, 4.725], [9.231, 7.106, 4.717], [9.233, 1.777, 4.719], [10.769, 4.434, 4.723], [12.307, 7.105, 4.717], [3.08, 1.777, 4.72], [4.618, 4.438, 4.726], [6.155, 7.11, 4.719], [7.696, 0.891, 5.354], [9.23, 3.545, 5.362], [10.77, 6.214, 5.342], [1.542, 0.897, 5.359], [3.081, 3.546, 5.362], [4.618, 6.221, 5.346], [4.619, 0.892, 5.353], [6.156, 3.543, 5.365], [7.693, 6.22, 5.341], [10.774, 6.204, 7.221], [7.691, 6.221, 7.221], [4.628, 6.22, 7.229], [4.618, 0.895, 7.24], [7.706, 0.894, 7.243], [3.083, 3.546, 7.255], [9.234, 3.544, 7.254], [6.159, 3.544, 7.261], [1.548, 0.911, 7.252], [3.091, 5.322, 7.838], [6.161, 5.324, 7.833], [10.776, 7.985, 7.838], [9.227, 5.324, 7.829], [3.083, 0.012, 7.85], [9.244, 0.014, 7.864], [4.618, 2.659, 7.914], [7.701, 2.656, 7.915], [10.774, 2.684, 7.922], [10.779, 7.968, 9.704], [3.113, 5.335, 9.719], [9.202, 5.338, 9.704], [6.169, 5.368, 9.717], [3.091, 0.0, 9.745], [0.021, 0.007, 9.767], [4.622, 2.653, 9.837], [7.701, 2.649, 9.838], [10.78, 2.709, 9.858], [10.772, 6.167, 10.29], [4.629, 6.231, 10.321], [7.697, 6.238, 10.324], [6.165, 3.561, 10.389], [4.645, 0.854, 10.408], [7.686, 0.852, 10.428], [3.1, 3.588, 10.481], [1.574, 0.933, 10.398], [9.225, 3.587, 10.464], [6.153, 4.146, 12.14], [10.648, 6.178, 12.175], [4.828, 0.296, 12.215], [7.504, 0.255, 12.232], [3.354, 4.153, 12.308], [8.985, 4.167, 12.275], [1.593, 0.533, 12.24], [4.823, 6.304, 12.467], [7.522, 6.31, 12.514], [10.719, 4.339, 14.339], [8.424, 0.313, 14.565], [8.408, 2.916, 14.38], [3.78, 0.311, 14.497], [3.864, 2.896, 14.36], [1.448, 1.724, 14.285], [6.139, 1.65, 14.281], [6.15, 4.272, 14.559], [10.724, 7.022, 14.573], [6.093, 7.052, 14.589], [3.8, 5.632, 14.595], [8.456, 5.539, 14.63], [9.597, 3.637, 16.683], [11.909, 7.667, 16.753], [4.967, 3.636, 16.717], [7.282, 7.658, 16.763], [7.276, 2.313, 16.744], [9.592, 6.305, 16.737], [2.653, 2.333, 16.674], [4.973, 6.303, 16.769], [11.873, 4.962, 16.755], [9.582, 0.993, 16.731], [7.267, 4.965, 16.757], [4.966, 0.996, 16.697], [8.454, 5.654, 19.004], [6.139, 1.656, 18.983], [3.822, 5.643, 19.0], [1.526, 1.659, 18.999], [6.115, 4.312, 18.964], [3.827, 0.319, 18.966], [10.73, 4.311, 18.969], [8.443, 0.311, 18.972], [10.733, 6.977, 19.021], [8.42, 2.969, 18.969], [6.121, 6.976, 19.005], [3.789, 2.962, 18.971]]}}, {"contact_face": "(110)", "contact_strains_percent": [4.3, 3.5], "area_angstrom2": 57.4, "formula": "C64Si99W16", "electron_barrier_eV": 1.53, "hole_barrier_eV": 1.61, "interface_energy_J_per_m2": 2.26, "rough_electron_barrier_at_the_opposite_face_eV": 1.84, "k_mesh": [4, 4, 1], "largest_force_eV_per_angstrom": 0.074, "relaxation_settled": true, "thickest_mixed_layer_angstrom": 0.0, "contact_atoms": 51, "contact_atoms_over_3.6_angstrom_from_the_semiconductors": 30, "structure_from_the_learned_potential": {"lattice_angstrom": [[6.152, 5.327, 0.0], [-7.689, 2.664, 0.0], [-0.062, 2.578, 36.337]], "species": ["Si", "Si", "Si", "Si", "Si", "Si", "W", "W", "W", "Si", "Si", "W", "W", "W", "Si", "Si", "Si", "Si", "C", "Si", "Si", "Si", "Si", "Si", "Si", "Si", "C", "C", "C", "C", "C", "C", "C", "Si", "Si", "Si", "Si", "Si", "Si", "Si", "C", "C", "C", "C", "C", "C", "C", "Si", "Si", "Si", "Si", "Si", "Si", "Si", "C", "C", "C", "C", "C", "C", "C", "Si", "Si", "Si", "Si", "Si", "Si", "Si", "C", "C", "C", "C", "C", "C", "C", "Si", "Si", "Si", "Si", "Si", "Si", "Si", "C", "C", "C", "C", "C", "C", "C", "Si", "Si", "Si", "Si", "Si", "Si", "Si", "C", "C", "C", "C", "C", "C", "C", "Si", "Si", "Si", "Si", "Si", "Si", "Si", "C", "C", "C", "C", "C", "C", "C", "Si", "Si", "Si", "Si", "Si", "Si", "Si", "C", "C", "C", "C", "C", "C", "C", "Si", "Si", "Si", "Si", "Si", "Si", "Si", "C", "C", "C", "C", "C", "C", "C", "Si", "Si", "Si", "Si", "Si", "Si", "W", "W", "W", "W", "Si", "Si", "Si", "Si", "Si", "Si", "Si", "Si", "Si", "Si", "Si", "Si", "W", "W", "W", "Si", "Si", "Si", "Si", "Si", "Si", "W", "W", "W"], "cartesian_positions_angstrom": [[-2.004, 0.924, -15.188], [1.998, 4.492, -15.188], [-0.509, 5.368, -15.164], [-2.576, 3.621, -15.144], [-7.184, 2.712, -15.157], [-5.118, 4.46, -15.139], [-3.092, 6.259, -15.203], [-4.599, 1.827, -15.193], [-0.006, 2.706, -15.133], [3.219, 3.827, -13.1], [-3.219, 1.604, -13.089], [0.72, 4.989, -13.007], [-0.714, 0.422, -13.0], [-3.853, 4.052, -12.954], [-1.808, 5.827, -12.956], [-5.872, 2.263, -12.91], [1.225, 2.253, -12.748], [-1.228, 3.184, -12.735], [3.076, 5.377, -12.134], [0.064, 5.312, -10.484], [-3.106, 5.271, -10.48], [6.104, 5.34, -10.483], [-4.605, 2.713, -10.433], [1.5, 2.657, -10.371], [-1.48, 2.68, -10.326], [3.073, 5.356, -10.315], [-1.54, 6.194, -9.875], [3.068, 3.542, -9.796], [-6.172, 3.538, -9.784], [-3.052, 3.544, -9.747], [1.541, 6.262, -9.759], [-1.538, 0.905, -9.714], [0.023, 3.569, -9.701], [-1.541, 6.208, -7.939], [3.075, 3.544, -7.886], [-6.161, 3.548, -7.886], [1.533, 6.238, -7.875], [-3.068, 3.551, -7.856], [-1.531, 0.897, -7.845], [0.008, 3.562, -7.841], [4.619, 4.431, -7.27], [-0.017, 7.1, -7.264], [-4.619, 4.435, -7.257], [-1.538, 4.452, -7.249], [1.55, 4.454, -7.249], [-3.076, 1.782, -7.232], [0.006, 1.78, -7.233], [0.003, 1.778, -5.346], [1.544, 4.446, -5.355], [-4.616, 4.44, -5.357], [4.617, 4.435, -5.364], [-3.076, 1.779, -5.346], [-1.538, 4.448, -5.354], [-0.007, 7.103, -5.362], [-6.15, 3.55, -4.72], [3.078, 3.552, -4.723], [-3.075, 3.556, -4.72], [-1.539, 6.218, -4.72], [-1.537, 0.885, -4.722], [0.002, 3.556, -4.722], [1.535, 6.22, -4.721], [-6.152, 3.552, -2.832], [3.076, 3.552, -2.832], [-3.076, 3.552, -2.832], [-1.538, 6.215, -2.832], [-1.538, 0.888, -2.832], [0.0, 3.552, -2.832], [1.538, 6.215, -2.832], [-4.614, 2.664, -2.209], [-3.076, 5.327, -2.209], [-1.538, 2.664, -2.209], [0.0, 5.327, -2.209], [0.0, 0.0, -2.209], [1.538, 2.664, -2.209], [3.076, 5.327, -2.209], [-4.614, 2.664, -0.315], [-3.076, 5.327, -0.315], [-1.538, 2.664, -0.315], [0.0, 5.327, -0.315], [0.0, 0.0, -0.315], [1.538, 2.664, -0.315], [3.076, 5.327, -0.315], [-6.152, 3.552, 0.315], [3.076, 3.552, 0.315], [-3.076, 3.552, 0.315], [-1.538, 6.215, 0.315], [-1.538, 0.888, 0.315], [0.0, 3.552, 0.315], [1.538, 6.215, 0.315], [-6.152, 3.552, 2.203], [3.076, 3.552, 2.203], [-3.076, 3.552, 2.203], [-1.538, 6.215, 2.203], [-1.538, 0.888, 2.203], [0.0, 3.552, 2.203], [1.538, 6.215, 2.203], [0.0, 1.776, 2.826], [1.538, 4.44, 2.826], [-4.614, 4.44, 2.826], [4.614, 4.44, 2.826], [-3.076, 1.776, 2.826], [-1.538, 4.44, 2.826], [0.0, 7.103, 2.826], [0.002, 1.778, 4.721], [1.539, 4.441, 4.722], [-4.613, 4.439, 4.718], [4.616, 4.437, 4.722], [-3.078, 1.775, 4.723], [-1.537, 4.438, 4.722], [-0.004, 7.102, 4.722], [-6.149, 3.552, 5.35], [3.078, 3.547, 5.354], [-3.078, 3.554, 5.354], [-1.539, 6.208, 5.362], [-1.537, 0.887, 5.345], [0.004, 3.555, 5.358], [1.531, 6.216, 5.359], [-6.146, 3.548, 7.234], [-1.538, 0.885, 7.229], [3.075, 3.545, 7.241], [0.004, 3.556, 7.247], [-3.076, 3.556, 7.242], [1.526, 6.214, 7.248], [-1.537, 6.202, 7.255], [3.064, 5.322, 7.833], [-1.529, 7.98, 7.838], [1.539, 2.656, 7.875], [-1.537, 2.67, 7.839], [-4.608, 2.667, 7.877], [-0.005, 5.322, 7.92], [-3.081, 5.326, 7.907], [3.078, 5.346, 9.711], [1.549, 2.648, 9.769], [-1.546, 7.992, 9.721], [-1.528, 2.643, 9.726], [-4.607, 2.667, 9.777], [-0.004, 5.321, 9.848], [-3.083, 5.329, 9.823], [-1.539, 0.88, 10.273], [-6.14, 3.528, 10.385], [1.534, 6.233, 10.39], [3.054, 3.571, 10.399], [0.009, 3.52, 10.41], [-3.047, 3.55, 10.424], [-1.55, 6.222, 10.443], [3.042, 4.142, 12.212], [-0.031, 2.915, 12.214], [-6.546, 3.487, 12.255], [1.911, 6.263, 12.259], [-2.795, 3.059, 12.252], [-1.819, 6.696, 12.272], [-1.573, 0.862, 12.478], [-5.452, 2.172, 14.368], [-0.824, 3.125, 14.533], [3.765, 3.926, 14.554], [-3.432, 4.033, 14.32], [-1.339, 5.66, 14.343], [1.208, 4.832, 14.428], [1.741, 2.22, 14.425], [-2.878, 1.301, 14.571], [-0.321, 0.412, 14.58], [0.431, 2.643, 16.694], [-4.21, 1.751, 16.691], [-2.621, 6.172, 16.701], [-2.126, 3.522, 16.689], [-6.69, 2.616, 16.692], [2.51, 4.392, 16.704], [-4.688, 4.359, 16.697], [-1.602, 0.858, 16.729], [-0.061, 5.331, 16.705], [1.178, 4.852, 18.945], [-3.418, 3.971, 18.927], [-0.34, 0.41, 18.935], [-1.316, 5.723, 18.95], [1.761, 2.175, 18.919], [-2.874, 1.284, 18.938], [3.777, 3.952, 18.935], [-0.828, 3.076, 18.931], [-5.453, 2.18, 18.942]]}, "structure_relaxed_in_r2scan": {"lattice_angstrom": [[6.152, 5.327, 0.0], [-7.689, 2.664, 0.0], [-0.038, 2.561, 36.313]], "species": ["Si", "Si", "Si", "Si", "Si", "Si", "W", "W", "W", "Si", "Si", "W", "W", "W", "Si", "Si", "Si", "Si", "C", "Si", "Si", "Si", "Si", "Si", "Si", "Si", "C", "C", "C", "C", "C", "C", "C", "Si", "Si", "Si", "Si", "Si", "Si", "Si", "C", "C", "C", "C", "C", "C", "C", "Si", "Si", "Si", "Si", "Si", "Si", "Si", "C", "C", "C", "C", "C", "C", "C", "Si", "Si", "Si", "Si", "Si", "Si", "Si", "C", "C", "C", "C", "C", "C", "C", "Si", "Si", "Si", "Si", "Si", "Si", "Si", "C", "C", "C", "C", "C", "C", "C", "Si", "Si", "Si", "Si", "Si", "Si", "Si", "C", "C", "C", "C", "C", "C", "C", "Si", "Si", "Si", "Si", "Si", "Si", "Si", "C", "C", "C", "C", "C", "C", "C", "Si", "Si", "Si", "Si", "Si", "Si", "Si", "C", "C", "C", "C", "C", "C", "C", "Si", "Si", "Si", "Si", "Si", "Si", "Si", "C", "C", "C", "C", "C", "C", "C", "Si", "Si", "Si", "Si", "Si", "Si", "W", "W", "W", "W", "Si", "Si", "Si", "Si", "Si", "Si", "Si", "Si", "Si", "Si", "Si", "Si", "W", "W", "W", "Si", "Si", "Si", "Si", "Si", "Si", "W", "W", "W"], "cartesian_positions_angstrom": [[-2.022, 0.951, -15.194], [2.018, 4.535, -15.188], [-0.518, 5.39, -15.146], [-2.573, 3.65, -15.136], [-7.178, 2.746, -15.139], [-5.116, 4.5, -15.131], [-3.087, 6.302, -15.198], [-4.614, 1.849, -15.174], [-0.008, 2.742, -15.142], [3.187, 3.862, -13.102], [-3.186, 1.64, -13.082], [0.726, 4.995, -13.016], [-0.715, 0.471, -13.011], [-3.847, 4.094, -12.968], [-1.819, 5.863, -12.953], [-5.877, 2.284, -12.899], [1.254, 2.273, -12.751], [-1.243, 3.229, -12.733], [3.07, 5.411, -12.136], [0.066, 5.308, -10.484], [-3.125, 5.26, -10.49], [6.104, 5.332, -10.487], [-4.598, 2.71, -10.426], [1.5, 2.645, -10.357], [-1.496, 2.678, -10.323], [3.07, 5.352, -10.311], [-1.544, 6.185, -9.879], [3.064, 3.54, -9.792], [-6.168, 3.529, -9.773], [-3.054, 3.537, -9.729], [1.541, 6.254, -9.753], [-1.541, 0.899, -9.716], [0.016, 3.557, -9.708], [-1.539, 6.198, -7.939], [3.075, 3.537, -7.884], [-6.158, 3.535, -7.882], [1.534, 6.23, -7.871], [-3.067, 3.54, -7.846], [-1.533, 0.888, -7.845], [0.006, 3.549, -7.842], [4.619, 4.424, -7.268], [-0.015, 7.092, -7.259], [-4.617, 4.429, -7.252], [-1.535, 4.442, -7.244], [1.547, 4.444, -7.249], [-3.076, 1.77, -7.223], [0.007, 1.769, -7.23], [0.004, 1.772, -5.345], [1.543, 4.44, -5.354], [-4.616, 4.435, -5.354], [4.618, 4.43, -5.363], [-3.077, 1.773, -5.342], [-1.537, 4.443, -5.352], [-0.008, 7.097, -5.36], [-6.15, 3.545, -4.719], [3.078, 3.548, -4.723], [-3.075, 3.552, -4.718], [-1.539, 6.213, -4.717], [-1.537, 0.88, -4.72], [0.002, 3.551, -4.72], [1.534, 6.214, -4.719], [-6.152, 3.552, -2.832], [3.076, 3.552, -2.832], [-3.076, 3.552, -2.832], [-1.538, 6.215, -2.832], [-1.538, 0.888, -2.832], [0.0, 3.552, -2.832], [1.538, 6.215, -2.832], [-4.614, 2.664, -2.209], [-3.076, 5.327, -2.209], [-1.538, 2.664, -2.209], [0.0, 5.327, -2.209], [0.0, 0.0, -2.209], [1.538, 2.664, -2.209], [3.076, 5.327, -2.209], [-4.614, 2.664, -0.315], [-3.076, 5.327, -0.315], [-1.538, 2.664, -0.315], [0.0, 5.327, -0.315], [0.0, 0.0, -0.315], [1.538, 2.664, -0.315], [3.076, 5.327, -0.315], [-6.152, 3.552, 0.315], [3.076, 3.552, 0.315], [-3.076, 3.552, 0.315], [-1.538, 6.215, 0.315], [-1.538, 0.888, 0.315], [0.0, 3.552, 0.315], [1.538, 6.215, 0.315], [-6.152, 3.552, 2.203], [3.076, 3.552, 2.203], [-3.076, 3.552, 2.203], [-1.538, 6.215, 2.203], [-1.538, 0.888, 2.203], [0.0, 3.552, 2.203], [1.538, 6.215, 2.203], [0.0, 1.776, 2.826], [1.538, 4.44, 2.826], [-4.614, 4.44, 2.826], [4.614, 4.44, 2.826], [-3.076, 1.776, 2.826], [-1.538, 4.44, 2.826], [0.0, 7.103, 2.826], [-0.002, 1.777, 4.721], [1.536, 4.44, 4.722], [-4.616, 4.438, 4.716], [4.612, 4.436, 4.721], [-3.083, 1.776, 4.722], [-1.54, 4.437, 4.721], [-0.006, 7.101, 4.721], [-6.153, 3.551, 5.352], [3.074, 3.546, 5.353], [-3.081, 3.554, 5.353], [-1.542, 6.208, 5.361], [-1.542, 0.887, 5.346], [0.001, 3.554, 5.358], [1.527, 6.216, 5.358], [-6.151, 3.546, 7.237], [-1.544, 0.886, 7.228], [3.07, 3.546, 7.24], [-0.003, 3.557, 7.248], [-3.081, 3.558, 7.24], [1.521, 6.214, 7.249], [-1.542, 6.203, 7.255], [3.058, 5.324, 7.831], [-1.536, 7.98, 7.841], [1.534, 2.655, 7.871], [-1.545, 2.671, 7.837], [-4.61, 2.667, 7.878], [-0.01, 5.323, 7.918], [-3.086, 5.328, 7.902], [3.079, 5.344, 9.707], [1.539, 2.646, 9.763], [-1.563, 7.987, 9.723], [-1.536, 2.635, 9.72], [-4.616, 2.664, 9.778], [-0.01, 5.318, 9.848], [-3.092, 5.328, 9.818], [-1.546, 0.878, 10.277], [-6.156, 3.522, 10.385], [1.534, 6.23, 10.393], [3.045, 3.571, 10.397], [0.001, 3.516, 10.401], [-3.053, 3.553, 10.426], [-1.562, 6.212, 10.451], [3.006, 4.138, 12.197], [-0.01, 2.924, 12.191], [-6.552, 3.49, 12.249], [1.917, 6.268, 12.255], [-2.759, 3.07, 12.243], [-1.871, 6.692, 12.27], [-1.566, 0.872, 12.485], [-5.432, 2.179, 14.33], [-0.828, 3.14, 14.48], [3.838, 3.913, 14.48], [-3.387, 4.028, 14.305], [-1.309, 5.677, 14.332], [1.204, 4.828, 14.314], [1.798, 2.228, 14.332], [-2.861, 1.318, 14.557], [-0.293, 0.417, 14.563], [0.461, 2.651, 16.642], [-4.19, 1.761, 16.671], [-2.593, 6.182, 16.678], [-2.105, 3.53, 16.669], [-6.662, 2.617, 16.673], [2.537, 4.402, 16.648], [-4.673, 4.375, 16.65], [-1.58, 0.863, 16.699], [-0.027, 5.332, 16.666], [1.207, 4.86, 18.922], [-3.409, 3.987, 18.909], [-0.307, 0.429, 18.912], [-1.281, 5.73, 18.919], [1.78, 2.191, 18.897], [-2.853, 1.291, 18.917], [3.795, 3.966, 18.895], [-0.8, 3.079, 18.889], [-5.427, 2.194, 18.918]]}}], "notes_on_the_results": {"notes": ["the search could add or remove atoms at the chemical potentials given, as if from a reservoir, and the interface energy includes what that gained; had the two crystals been their only source, with pure elements left over, the same cells would give 2.47 J/m², or less if those elements reacted in turn"]}, "run_times": ["structure search with the learned potential PET-MAD, 3 runs (179 to 231 atoms): 679 to 1,366 s each on 16 vCPUs (Intel Xeon).", "r²SCAN relaxation in our DFT code, 2 runs (179 to 231 atoms): 181 to 221 s each on 16 vCPUs (AMD EPYC).", "r²SCAN single point in our DFT code (231 atoms): 941 s on 16 vCPUs (AMD EPYC).", "r²SCAN single point in our DFT code (179 atoms): 155 s on 16 vCPUs (AMD EPYC)."]}